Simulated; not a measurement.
{"formula": "Fe3Al2Si3", "space_group": "P-1", "property": "point defect", "of": {"defect": "interstitial H"}, "method": {"name": "HSE06 supercell at one k-point, with the atoms held where r²SCAN left them after a search in PBEsol, and corrected for its size", "program": "VASP 6.6.1, with our DFT code for the band gap and the permittivities, and pydefect 0.10.1 for the correction", "known_error": "Hydrogen's levels were 0.09 eV from measured ones on average in eight semiconductors."}, "notes": ["Charges from +3 to −1 were calculated, in a supercell of 80 atoms whose images lie 9.9 Å apart. There, at one mean-value k-point, away from Γ, VASP relaxed 20 defect structures with PBEsol, and then, with r²SCAN, the best at each charge that the defect held. A relaxation stops, often at its first step in the second functional, once it is predicted to gain under 4 meV more in the first or 8 meV in the second, and that gain is counted. One that runs out of steps may have up to 50 meV left. The size correction (after Kumagai and Oba) uses a static permittivity of 37 to 49 by axis, from our DFT code's perturbation theory with r²SCAN. That functional gives this crystal a direct gap of only 0.43 eV, so the permittivity is a rough one, from a coarse k-mesh that avoids the points of high symmetry.", "HSE06 may make the gap of a non-magnetic compound of Fe far too wide, as it does pyrite's by over 1 eV, so levels may lie nearer one edge or both than is given.", "The remaining notes are on the crystal's structure and ground state.", "In an intermetallic compound, boride, carbide or silicide of a transition metal, the gap in r²SCAN can be too wide as well as too narrow."], "caution": "Some of these results are doubtful; see the notes after them.", "structure": {"cell": {"a": 4.561, "b": 6.27, "c": 7.392, "alpha": 101.84, "beta": 106.79, "gamma": 100.59}, "sites": [["Fe", "2i", 0.0392, 0.2913, 0.4143], ["Fe", "2i", 0.1345, 0.3181, 0.0569], ["Fe", "2i", 0.3645, 0.028, 0.2328], ["Al", "2i", 0.0505, 0.6443, 0.272], ["Al", "2i", 0.4135, 0.6749, 0.0511], ["Si", "2i", 0.1802, 0.9771, 0.8876], ["Si", "2i", 0.2752, 0.0411, 0.5322], ["Si", "2i", 0.4582, 0.587, 0.6521]], "relaxed_in": "r²SCAN", "starting_structure": "a measured one from the Crystallography Open Database"}, "values": {"host_band_gap_eV": 1.0, "stable_charges": null, "transition_levels": null}, "ground_state": {"method": "r²SCAN", "program": "our DFT code", "energy_above_hull_meV_per_atom": 0, "magnetic_order": "none"}, "notes_on_the_results": {"notes": ["VASP then ran HSE06 on two of the defect's structures and on the perfect cell, with the atoms held. Those are the states that were stable in r²SCAN or might become so, and the hybrid hasn't tested any other charge. The valence-band top is the perfect cell's highest level, moved by r²SCAN's step from its k-point to the true top, and the gap of 1.0 eV is HSE06's by our DFT code.", "In a hybrid, at least one of this crystal's defects came out stable throughout the gap with its spin spread over many atoms. So the host's own atoms probably take moments in any cell that has spin, which then lies far too low beside those that were run without it. No charge or level here is settled.", "The defect seems to be neutral at every Fermi level, with no level found in the gap. No positive state was found to be stable in the gap. No negative state was found to be stable in the gap.", "Counting from the valence-band top, the study from r²SCAN's energies, in the same gap, has (+1/0) at 0.45 eV.", "At a charge of 0, with one unpaired electron, it has 2 Fe at 1.60 to 1.71 Å and 1 Al at 1.91 Å.", "In our runs such a defect very seldom keeps an odd electron at every Fermi level, so another stable charge and its level may well have been missed. Only its likeliest places were calculated, so a lower one may have been missed. Only the nearest neighbours are listed, so longer bonds may be left out."]}, "run_times": {"this_property": ["Our DFT code, r²SCAN single point (16 atoms, 60 k-points): 6 s on 4 vCPUs (AMD EPYC).", "Our DFT code, HSE06 single point with band energies (16 atoms, 96 k-points, bands at 4 k-points): 4.7 min on 16 vCPUs (Intel Xeon).", "Our DFT code, r²SCAN single point with band energies (16 atoms, 112 k-points, bands at 4 k-points): 5 s on 16 vCPUs (AMD EPYC).", "Our DFT code, r²SCAN DFPT permittivity and Born charges with their ground state (16 atoms, 45 k-points): 81 s on 16 vCPUs (AMD EPYC).", "Our DFT code, r²SCAN DFPT Γ-point phonons with their ground state (16 atoms, 45 k-points): 42 s on 16 vCPUs (Intel Xeon).", "pydefect, finite-size charge corrections, 21 runs: 2 s each on 4 vCPUs, summing to 42 s.", "Its runs, timed or not, include those on the perfect crystal, and the semilocal search for the defect's structures."]}}